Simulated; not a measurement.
{"formula": "Cs2Sr2(CO3)3", "space_group": "I2_13", "property": "lattice thermal conductivity", "of": {"temperature_K": 300}, "method": {"name": "the phonons' Boltzmann equation with three-phonon, four-phonon and isotope scattering, and wave-like tunnelling between branches, on forces from r²SCAN", "program": "The DFT code, phono3py 4.13 and FourPhonon 1.3, with our own scripts for the force constants", "known_error": "In our tests near 300 K, some in PBEsol, crystals that were too anharmonic for this method or had imaginary modes came out at 0.3 to 4 times the measured value."}, "notes": ["The crystal is taken as perfectly ordered, and any mixing of its elements on one kind of site, as in a solid solution, would usually lower the conductivity, and greatly if their masses differ widely.", "An element's sites are numbered in the order in which the structure lists them.", "Wavevectors q are in the reciprocal axes of the conventional cell.", "The remaining notes are on the crystal's structure and ground state.", "The gap in r²SCAN is typically 20 to 30% too narrow, by our tests."], "caution": "Some of these results are doubtful; see the notes after them.", "structure": {"cell": {"a": 10.058}, "sites": [["Cs", "8a", 0.305, 0.305, 0.305], ["Sr", "8a", 0.0468, 0.0468, 0.0468], ["C", "12b", 0.3448, 0, 0.25], ["O", "12b", 0.4732, 0, 0.25], ["O", "24c", -0.0037, 0.3612, 0.2818]], "relaxed_in": "r²SCAN", "starting_structure": "a calculated one from the Materials Project"}, "values": {"conductivity_W_per_m_K": null}, "ground_state": {"method": "r²SCAN", "program": "dft", "energy_above_hull_meV_per_atom": 2, "magnetic_order": "none"}, "notes_on_the_results": {"notes": ["The conductivity isn't settled, since at 300 K the calculated widths of its phonons are on average 52.9% of their frequencies, counting none as over 100%, and we trust this perturbation theory only up to 8%. Without four-phonon scattering, whose calculated rates are unsure once they are so high, the mean width would be 9.5%. The fitted force constants give no imaginary phonon.", "The solution itself came to 0.75 W/(m K), as a mean over directions. That and the figures below may be far off, and count as no values. In our tests, crystals that were too anharmonic mostly came out at 0.4 to 0.9 times their measured conductivities, but CuI at 4 times. The force constants were fitted to the forces in 46 randomly displaced supercells, with Born charges found by perturbation theory with r²SCAN.", "The heat capacity is 1.79 MJ/(m³ K). In displacements as large as classical thermal motion's, the cubic forces are 14% of the harmonic ones. The strongest bonds set that figure, which says little of a loosely held atom. Over all the modes, most of which carry little heat, the phonons' widths are on average 52.9% of their frequencies, and would be 9.5% without four-phonon scattering. Four-phonon collisions make 74% of the scattering of those that carry the heat.", "Half of the heat is carried by phonons below 36 cm⁻¹, and nine tenths below 222, in a spectrum that reaches 1502 and whose widest gap runs from 267 to 697. Half is carried by free paths of over 0.68 nm, in modes that hold 0.51% of the heat capacity. Half is carried by phonons that are faster than 1.6 km/s, and half by those that live longer than 0.25 ps. These medians follow whichever modes still carry the heat, so more scattering can raise them.", "By frequency, in steps of 50 cm⁻¹ from zero, the shares of the heat are 55, 19, 6, 5, 9 and 4%, with 2% above 300. By branch, counted from the lowest at each wavevector, the first 6 carry 10, 29, 3, 13, 0 and 1%, and the other 90 together 44%.", "These are the 8 modes with the largest shares of the heat on this mesh of 125 wavevectors, each with its number of equivalent wavevectors, its frequency, speed and lifetime, and their joint share: branch 2 at q = (1/5, 1/5, 0), ×12, 25 cm⁻¹, 2.5 km/s, 0.83 ps, 24.9%; branch 4 at q = (1/5, 1/5, 0), ×12, 36 cm⁻¹, 3.2 km/s, 0.25 ps, 12.3%; branch 1 at q = (1/5, 1/5, 0), ×12, 16 cm⁻¹, 1.6 km/s, 0.63 ps, 8.3%; branch 8 at q = (2/5, 0, 0), ×6, 54 cm⁻¹, 2.9 km/s, 0.29 ps, 5.0%; branch 3 at q = (2/5, 1/5, 1/5), ×24, 35 cm⁻¹, 1.7 km/s, 0.07 ps, 1.6%; branch 8 at q = (2/5, 1/5, 1/5), ×24, 57 cm⁻¹, 1.2 km/s, 0.13 ps, 1.1%; branch 2 at q = (2/5, 1/5, 1/5), ×24, 34 cm⁻¹, 1.8 km/s, 0.05 ps, 1.1%; branch 11 at q = (3/5, 0, 1/5), ×12, 63 cm⁻¹, 0.94 km/s, 0.37 ps, 1.0%. The modes nearest Γ also stand for the longer waves that the mesh misses, so their shares, and those of the lowest frequencies, depend on the mesh. The four-phonon rates are sampled at random, so the lifetime and share of a mode that is scattered mostly that way can be far off.", "It would be 18% higher without four-phonon scattering, the same with one isotope of each element, and the same by relaxation times. Tunnelling between modes gives 96% of it, or 0.72 W/(m K), which is left out of the shares of the heat above. In grains of 100 nm, whose walls scatter every phonon, it is 0.75 W/(m K), or 100% as much. That includes 0.72 W/(m K) of tunnelling, which was calculated again with the walls' scattering added to the modes' widths. Of the heat in those grains, tunnelling aside, half is carried below 36 cm⁻¹ and nine tenths below 222, and the lowest three branches carry 41%. Tunnelling isn't calculated again for the mean values without four-phonon scattering and with one isotope of each element, but is held at 0.72 W/(m K).", "By the fitted force constants, the lowest optical mode at Γ is 33 cm⁻¹, with 46% of its kinetic energy on Cs and 43% on O (22% on O1 and 21% on O2); and the lowest mode of the waves that double the cell, at H, is 21 cm⁻¹, with 44% of its kinetic energy on Cs and 43% on O (22% on O1 and 20% on O2). Under 40 cm⁻¹ the fit can be off by tens of cm⁻¹, and can hide a weak instability. A mode can be low because its atoms are heavy, so these shares needn't show which atom is held most loosely.", "At 300 K its phonons are strongly damped. Heat then also shifts their frequencies, which is left out, and can change the value by a third or more. The widths and the four-phonon share may be too high, and the conductivity too low, since the crystal has stiff bonds, with phonons up to 1502 cm⁻¹, and where such bonds swing, as in a molecular ion, this method can overstate four-phonon scattering.", "A separate calculation of its harmonic spectrum, by frozen waves, found no imaginary mode at its own wavevectors."]}, "run_times": {"this_property": ["Drawing of randomly displaced supercells: 3 s on 4 vCPUs (Intel Xeon).", "r²SCAN single point, 50 runs: from 10 s (96 atoms, 2 k-points) to 43 s (160 atoms, 4 k-points) on 16 vCPUs (AMD EPYC), summing to 17 min.", "r²SCAN DFPT permittivity and Born charges with their ground state (32 atoms, 3×3×3 k-mesh, further k-points of its own for the field's response): 22 s on 16 vCPUs (AMD EPYC).", "phono3py and FourPhonon, phonon Boltzmann transport with three-phonon scattering and randomly sampled four-phonon processes, after a fit of force constants to given forces (32 atoms, 125 three-phonon q-points): 2.2 min on 16 vCPUs (AMD EPYC).", "Together these used 5.2 vCPU-hours."]}}